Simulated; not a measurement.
{"series": "CH3CN* + O* → CH2CN* + OH*, on the clean faces of conductors", "what_changes": "the face", "about": "These values are gathered from the members' own records, and the series may have further members that aren't given here. A pair of members is compared in the methods that have both. The methods disagree on it if two put it in opposite orders, each by more than any stated margin, and it's otherwise too close to tell if one is within that margin. Signs are counted likewise. A percentage is null where the mean size is within the margin. Agreement between methods doesn't show that they're right.", "quantities": [{"quantity": "the reaction's energy, in eV", "methods_and_checks": ["Plane-wave PAW DFT. rev-vdW-DF2 made the structures and vibrations, from starts that learned potentials proposed, and r²SCAN+rVV10, optB88-vdW and RPBE are single points on those structures. optB88-vdW is close kin to rev-vdW-DF2, so their agreement shows little, and RPBE has no dispersion, so it binds large fragments too weakly. A star marks what is adsorbed. Each fragment is alone in its cell on a clean face, where a film that grows is crowded and rough. Energies are electronic, with no zero-point energy unless they say so. Against 9 binding energies of H, O and small molecules on Ru, Rh and Ir, derived from measurements, the mean absolute error was 0.33 eV (29% of the mean size) in rev-vdW-DF2, 0.49 (43%) in r²SCAN+rVV10, 0.33 (29%) in optB88-vdW and 0.29 (25%) in RPBE. In rev-vdW-DF2, all of them were too strong. RPBE's error is mostly that of NH₃ and two alkanes, which it binds too weakly or not at all. In rev-vdW-DF2, 7 differences between them of over 0.2 eV (0.61 on average) were 25% off, and 100% had the right sign. So rev-vdW-DF2 missed our pass mark (0.2 eV and 25%, with differences under 50% off and 85% right in sign). Trends between faces are barely tested. No measured case had a halogen, a precursor or a large ligand, or was on Mo or a compound."], "members": [{"member": "Co(0001)", "rev-vdW-DF2": 0.7, "r²SCAN+rVV10": 0.56, "optB88-vdW": 0.74, "RPBE": 0.81}, {"member": "Cu(111)", "rev-vdW-DF2": 0.0, "r²SCAN+rVV10": -0.18, "optB88-vdW": 0.02, "RPBE": 0.31}, {"member": "Mo(110)", "rev-vdW-DF2": 1.34, "r²SCAN+rVV10": 1.35, "optB88-vdW": 1.38, "RPBE": 1.52}, {"member": "Ni(111)", "rev-vdW-DF2": 0.58, "r²SCAN+rVV10": 0.37, "optB88-vdW": 0.6, "RPBE": 0.72}, {"member": "W(110)", "rev-vdW-DF2": 1.59, "r²SCAN+rVV10": 1.66, "optB88-vdW": 1.64, "RPBE": 1.7}], "agreement": {"margin": 0.05, "all methods but RPBE": {"on_each_member's_sign": {"agree": 4, "disagree": 0, "too_close_to_tell": 1}, "on_each_pair's_order": {"agree": 10, "disagree": 0}}, "all methods": {"on_each_member's_sign": {"agree": 4, "disagree": 1}, "on_each_pair's_order": {"agree": 10, "disagree": 0}}, "r²SCAN+rVV10 against rev-vdW-DF2": {"on_each_member's_sign": {"agree": 4, "disagree": 0, "too_close_to_tell": 1}, "on_each_pair's_order": {"agree": 10, "disagree": 0}, "mean_difference": -0.09, "mean_absolute_difference_as_percent_of_the_mean_size": 14.5, "mean_absolute_difference_in_changes_between_members_as_percent_of_their_mean_size": 19.0}, "optB88-vdW against rev-vdW-DF2": {"on_each_member's_sign": {"agree": 4, "disagree": 0, "too_close_to_tell": 1}, "on_each_pair's_order": {"agree": 10, "disagree": 0}, "mean_difference": 0.034, "mean_absolute_difference_as_percent_of_the_mean_size": 4.0, "mean_absolute_difference_in_changes_between_members_as_percent_of_their_mean_size": 2.0}, "RPBE against rev-vdW-DF2": {"on_each_member's_sign": {"agree": 4, "disagree": 0, "too_close_to_tell": 1}, "on_each_pair's_order": {"agree": 10, "disagree": 0}, "mean_difference": 0.17, "mean_absolute_difference_as_percent_of_the_mean_size": 20.2, "mean_absolute_difference_in_changes_between_members_as_percent_of_their_mean_size": 11.9}}}, {"quantity": "the barrier, as the rise from the reactants to the highest of them, the top and the products, in eV", "methods_and_checks": ["Plane-wave PAW DFT. rev-vdW-DF2 made the structures and vibrations, from starts that learned potentials proposed, and r²SCAN+rVV10, optB88-vdW and RPBE are single points on those structures. optB88-vdW is close kin to rev-vdW-DF2, so their agreement shows little, and RPBE has no dispersion, so it binds large fragments too weakly. A star marks what is adsorbed. Each fragment is alone in its cell on a clean face, where a film that grows is crowded and rough. Energies are electronic, with no zero-point energy unless they say so. Against 15 barriers of small molecules on Ru, Rh, Ir and NiAl, derived from measurements (three are those of functionals that match molecular beams, one of them RPBE), the mean absolute error was 0.41 eV (46% of the mean size) in rev-vdW-DF2, 0.50 (55%) in r²SCAN+rVV10, 0.35 (39%) in optB88-vdW and 0.16 (18%) in RPBE. On average rev-vdW-DF2 put the 7 from the gas 0.56 eV (77%) too low, the 5 splittings on the surface 0.29 eV (31%) too low and the 3 recombinations 0.28 eV (22%) too high. In rev-vdW-DF2, 29 differences between them of over 0.2 eV (0.87 on average) were 58% off, and 86% had the right sign. So rev-vdW-DF2 missed our pass mark (0.2 eV and 25%, with differences under 50% off and 85% right in sign). RPBE met it. Trends between faces are barely tested. No measured case had a halogen, a precursor or a large ligand, or was on Mo or a silicide."], "members": [{"member": "Co(0001)", "rev-vdW-DF2": 1.37, "r²SCAN+rVV10": 1.31, "optB88-vdW": 1.37, "RPBE": 1.4}, {"member": "Cu(111)", "note": "The minimum just before the top, with the reactants side by side, lies 0.20 eV below them apart, so the barrier from there is that much higher.", "rev-vdW-DF2": 0.25, "r²SCAN+rVV10": 0.22, "optB88-vdW": 0.27, "RPBE": 0.4}, {"member": "Mo(110)", "rev-vdW-DF2": 1.86, "r²SCAN+rVV10": 1.93, "optB88-vdW": 1.96, "RPBE": 2.01}, {"member": "Ni(111)", "rev-vdW-DF2": 1.31, "r²SCAN+rVV10": 1.21, "optB88-vdW": 1.29, "RPBE": 1.34}, {"member": "W(110)", "rev-vdW-DF2": 1.87, "r²SCAN+rVV10": 2.01, "optB88-vdW": 1.95, "RPBE": 2.01}], "agreement": {"margin": 0.05, "all methods but RPBE": {"on_each_member's_sign": {"agree": 5, "disagree": 0}, "on_each_pair's_order": {"agree": 9, "disagree": 0, "too_close_to_tell": 1}}, "all methods": {"on_each_member's_sign": {"agree": 5, "disagree": 0}, "on_each_pair's_order": {"agree": 9, "disagree": 0, "too_close_to_tell": 1}}, "r²SCAN+rVV10 against rev-vdW-DF2": {"on_each_member's_sign": {"agree": 5, "disagree": 0}, "on_each_pair's_order": {"agree": 9, "disagree": 0, "too_close_to_tell": 1}, "mean_difference": 0.004, "mean_absolute_difference_as_percent_of_the_mean_size": 6.0, "mean_absolute_difference_in_changes_between_members_as_percent_of_their_mean_size": 16.1}, "optB88-vdW against rev-vdW-DF2": {"on_each_member's_sign": {"agree": 5, "disagree": 0}, "on_each_pair's_order": {"agree": 9, "disagree": 0, "too_close_to_tell": 1}, "mean_difference": 0.036, "mean_absolute_difference_as_percent_of_the_mean_size": 3.3, "mean_absolute_difference_in_changes_between_members_as_percent_of_their_mean_size": 8.4}, "RPBE against rev-vdW-DF2": {"on_each_member's_sign": {"agree": 5, "disagree": 0}, "on_each_pair's_order": {"agree": 9, "disagree": 0, "too_close_to_tell": 1}, "mean_difference": 0.1, "mean_absolute_difference_as_percent_of_the_mean_size": 7.5, "mean_absolute_difference_in_changes_between_members_as_percent_of_their_mean_size": 9.5}}}]}